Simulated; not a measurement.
{"formula": "Cs3Sb2I9", "space_group": "P-3m1", "property": "the gap's shift by zero-point motion and by warming, and its slope", "method": {"name": "the gap with temperature, starting from the crystal as relaxed in r²SCAN+rVV10", "program": "VASP 6.6.1; our DFT code; the learned potential PET-OMAD", "settings": {"functional": "r2SCAN"}, "run_in": "r²SCAN", "in_general": "Second-order perturbation theory (Allen, Heine and Cardona, non-adiabatic) shifts the ground state's band edges by PBEsol's or r²SCAN's harmonic phonons, corrected for long polar waves. Thermal expansion comes from a learned potential, which relaxes the crystal itself, and its effect from the ground state's method. Anharmonicity, spin–orbit coupling and excitons are omitted. PBE's zero-point shifts mostly lie within 25% of measured ones (Miglio and others, 2020), and slopes are usually too gentle. A run that names no functional takes r²SCAN where the tool allows that for the crystal, and otherwise PBEsol. In our tests on 15 crystals, r²SCAN's zero-point shifts were 40% over measured ones at the median. PBEsol's shifts are ABINIT's or Quantum ESPRESSO 7.5's, with our own pseudopotentials. r²SCAN's are VASP's, from displaced supercells. Our scripts join the sums and work out α, the expansion, supercells' force constants and, outside ABINIT, the longest waves."}, "values": {"zero-point_shift_of_the_gap_with_r²SCAN's_phonons_in_meV": null, "shift_of_the_gap_at_300_K_from_the_static_crystal's_with_r²SCAN's_phonons_in_meV": null, "change_of_the_gap_with_temperature_near_300_K_with_r²SCAN's_phonons_in_meV/K": null, "change_of_the_gap_with_temperature_near_300_K_at_a_fixed_lattice_with_r²SCAN's_phonons_in_meV/K": null, "zero-point_shift_of_the_gap_at_a_fixed_lattice_with_r²SCAN's_phonons_in_meV": null, "shift_of_the_gap_at_300_K_at_a_fixed_lattice_with_r²SCAN's_phonons_in_meV": null, "band_gap_at_300_K_with_r²SCAN's_phonons_in_eV": null, "Fröhlich_coupling_α_of_the_more_strongly_coupled_carrier_with_r²SCAN's_phonons": null}, "structure": {"cell": {"a": 8.39, "c": 10.364}, "sites": [["Cs", "1a", 0, 0, 0], ["Cs", "2d", "1/3", "2/3", 0.3294], ["Sb", "2d", "1/3", "2/3", 0.8105], ["I", "3e", 0.5, 0, 0], ["I", "6i", 0.1656, 0.8344, 0.6614]], "relaxed_in": "r²SCAN+rVV10", "starting_structure": "a measured one from the Crystallography Open Database"}, "notes_on_the_results": {"notes": ["The gap with temperature, by the non-adiabatic theory of Allen, Heine and Cardona in VASP, with r²SCAN's electrons and harmonic phonons in the ground state's own cell: no result. In r²SCAN it has an imaginary phonon, of 1i meV, away from Γ, so there are no harmonic vibrations to average over. So soft a mode depends on the functional and the meshes, and needn't mean that the crystal distorts. That phonon's wave vector is (0, 0, 0.5), in the reciprocal axes of the printed cell."]}, "run_times": {"this_calculation": ["Our DFT code, r²SCAN single point (14 atoms, 36 k-points): 10 s on 4 vCPUs (AMD EPYC).", "Our DFT code, r²SCAN DFPT permittivity and Born charges with their ground state (14 atoms, 36 k-points, further k-points of its own for the field's response): 6.6 min on 16 vCPUs (Intel Xeon).", "The learned potential PET-OMAD, relaxation, and quasi-harmonic phonons in supercells (14-atom unit cell): 77 s on 4 vCPUs (AMD EPYC)."]}}